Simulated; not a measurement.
{"formula": "HfBr4", "space_group": "P2/c", "property": "electric field gradients and quadrupole couplings", "method": {"name": "r²SCAN+rVV10", "program": "dft", "known_error": "In our tests on 74 crystals, 83 quadrupole couplings of various elements lay typically 10% from the measured ones, and within 25% four times in five, though small ones can be far off."}, "notes": ["The gradients are for atoms at rest. Vzz is the tensor's principal value of largest size. A coupling is the size of eQVzz/h, for the isotope's tabulated quadrupole moment Q (Stone, IAEA, INDC(NDS)-0833, 2021). A site's number counts its element's sites in the structure's order.", "Spin–orbit coupling is left out, which can move the gradients at and beside Hf. In our tests it moved some heavy elements' by next to nothing, and Bi's in Bi₂Se₃ by over half.", "The remaining notes are on the crystal's structure and ground state.", "The gap of a halide in r²SCAN+rVV10 is typically 25 to 35% too narrow, by our tests."], "structure": {"cell": {"a": 6.651, "b": 7.74, "c": 6.51, "beta": 108.68}, "sites": [["Hf", "2e", 0, 0.1603, 0.25], ["Br", "4g", 0.2326, 0.112, 0.995], ["Br", "4g", 0.2557, 0.3656, 0.4831]], "relaxed_in": "r²SCAN+rVV10", "starting_structure": "a calculated one from the Alexandria database"}, "values": {"sites": {"Hf": {"Vzz_1e21_V_per_m2": -8.01, "asymmetry": 0.43, "isotope": "177Hf", "quadrupole_coupling_size_MHz": 653, "highest_NQR_line_MHz": 137}, "Br1": {"Vzz_1e21_V_per_m2": -17.1, "asymmetry": 0.43, "Vzz_axis": "at 87° to its shortest bond (to Hf)", "isotope": "79Br", "quadrupole_coupling_size_MHz": 128, "highest_NQR_line_MHz": 65.9}, "Br2": {"Vzz_1e21_V_per_m2": 11.3, "asymmetry": 0.43, "Vzz_axis": "towards a neighbouring Hf", "isotope": "79Br", "quadrupole_coupling_size_MHz": 84.4, "highest_NQR_line_MHz": 43.5}}}, "ground_state": {"method": "r²SCAN+rVV10", "program": "dft", "energy_above_hull_meV_per_atom": 0, "magnetic_order": "none"}, "notes_on_the_results": {"notes": ["By Löwdin's projections, Br1's p orbital along the axis of Vzz holds 1.86 electrons, and the two across it 1.72 each on average; Br2's p orbital along the axis of Vzz holds 1.68 electrons, and the two across it 1.80 each on average. These counts move charge from anions to cations, so they compare only between sites with like neighbours, and to about 0.03 electron. In our tests an imbalance of under 0.2 electron followed the gradient poorly."]}, "run_times": {"this_property": ["r²SCAN+rVV10 single point with electric field gradients (10 atoms, 128 k-points): 16 s on 16 vCPUs (Intel Xeon).", "r²SCAN+rVV10 single point (10 atoms, 128 k-points): 17 s on 16 vCPUs (Intel Xeon).", "Together these used 8.8 vCPU-minutes."]}}